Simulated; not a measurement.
{"formula": "BaPd(NO2)4·H2O", "space_group": "P2_1/c", "property": "electric field gradients and quadrupole couplings", "method": {"name": "r²SCAN", "program": "dft", "known_error": "In our tests on 74 crystals, 83 quadrupole couplings of various elements lay typically 10% from the measured ones, and within 25% four times in five, though small ones can be far off."}, "notes": ["The gradients are for atoms at rest. Vzz is the tensor's principal value of largest size. A coupling is the size of eQVzz/h, for the isotope's tabulated quadrupole moment Q (Stone, IAEA, INDC(NDS)-0833, 2021). A site's number counts its element's sites in the structure's order.", "Our tests had no ²H, and no ¹⁴N in a molecule. Where water or a CH₃, NH₃ or NH₄ group turns, a measured coupling is an average, and can be far smaller.", "The remaining notes are on the crystal's structure and ground state.", "In our tests on compounds of Rh, Ir, Pd, Pt or Au with oxygen or a halogen, the gap in r²SCAN was typically 30 to 50% narrower than HSE06's, which may itself be too wide."], "caution": "The crystal's structure or ground state is in some doubt; see the notes after the results.", "values": {"sites": {"Ba": {"Vzz_1e21_V_per_m2": 5.63, "asymmetry": 0.45, "isotope": "137Ba", "quadrupole_coupling_size_MHz": 32.1, "highest_NQR_line_MHz": 16.6}, "Pd": {"Vzz_1e21_V_per_m2": null}, "N1": {"Vzz_1e21_V_per_m2": -7.8, "asymmetry": 0.22, "Vzz_axis": "at 58° to its shortest bond (to O)", "isotope": "14N", "quadrupole_coupling_size_MHz": 3.85, "highest_NQR_line_MHz": 3.1}, "N2": {"Vzz_1e21_V_per_m2": -7.48, "asymmetry": 0.24, "Vzz_axis": "at 59° to its shortest bond (to O)", "isotope": "14N", "quadrupole_coupling_size_MHz": 3.7, "highest_NQR_line_MHz": 3.0}, "N3": {"Vzz_1e21_V_per_m2": -6.99, "asymmetry": 0.17, "Vzz_axis": "along a", "isotope": "14N", "quadrupole_coupling_size_MHz": 3.45, "highest_NQR_line_MHz": 2.74}, "N4": {"Vzz_1e21_V_per_m2": -7.35, "asymmetry": 0.24, "Vzz_axis": "at 58° to its shortest bond (to O)", "isotope": "14N", "quadrupole_coupling_size_MHz": 3.63, "highest_NQR_line_MHz": 2.95}, "H1": {"Vzz_1e21_V_per_m2": 4.29, "asymmetry": 0.11, "isotope": "2H", "quadrupole_coupling_size_MHz": 0.296, "highest_NQR_line_MHz": 0.231}, "H2": {"Vzz_1e21_V_per_m2": 3.93, "asymmetry": 0.13, "isotope": "2H", "quadrupole_coupling_size_MHz": 0.271, "highest_NQR_line_MHz": 0.212}, "O1": {"Vzz_1e21_V_per_m2": -15.2, "asymmetry": 0.77, "isotope": "17O", "quadrupole_coupling_size_MHz": 9.42, "highest_NQR_line_MHz": 2.59}, "O2": {"Vzz_1e21_V_per_m2": -19.2, "asymmetry": 0.75, "isotope": "17O", "quadrupole_coupling_size_MHz": 11.9, "highest_NQR_line_MHz": 3.27}, "O3": {"Vzz_1e21_V_per_m2": -19.9, "asymmetry": 0.66, "isotope": "17O", "quadrupole_coupling_size_MHz": 12.3, "highest_NQR_line_MHz": 3.44}, "O4": {"Vzz_1e21_V_per_m2": -20.4, "asymmetry": 0.59, "isotope": "17O", "quadrupole_coupling_size_MHz": 12.6, "highest_NQR_line_MHz": 3.56}, "O5": {"Vzz_1e21_V_per_m2": -19.5, "asymmetry": 0.72, "isotope": "17O", "quadrupole_coupling_size_MHz": 12.1, "highest_NQR_line_MHz": 3.34}, "O6": {"Vzz_1e21_V_per_m2": -19.8, "asymmetry": 0.68, "isotope": "17O", "quadrupole_coupling_size_MHz": 12.2, "highest_NQR_line_MHz": 3.42}, "O7": {"Vzz_1e21_V_per_m2": -20.3, "asymmetry": 0.57, "isotope": "17O", "quadrupole_coupling_size_MHz": 12.6, "highest_NQR_line_MHz": 3.57}, "O8": {"Vzz_1e21_V_per_m2": -20.0, "asymmetry": 0.63, "isotope": "17O", "quadrupole_coupling_size_MHz": 12.4, "highest_NQR_line_MHz": 3.49}, "O9": {"Vzz_1e21_V_per_m2": -19.0, "asymmetry": 0.78, "isotope": "17O", "quadrupole_coupling_size_MHz": 11.8, "highest_NQR_line_MHz": 3.23}}}, "structure": {"cell": {"a": 10.621, "b": 7.545, "c": 14.119, "beta": 128.98}, "sites": [["Ba", "4e", 0.1953, 0.0861, 0.3162], ["Pd", "4e", 0.3685, 0.6036, 0.2465], ["N", "4e", 0.1694, 0.588, 0.2371], ["N", "4e", 0.2429, 0.5246, 0.0693], ["N", "4e", 0.4352, 0.1196, 0.2468], ["N", "4e", 0.4919, 0.1972, 0.0799], ["H", "4e", 0.0882, 0.0491, 0.9794], ["H", "4e", 0.1472, 0.6311, 0.4713], ["O", "4e", 0.055, 0.5515, 0.4264], ["O", "4e", 0.1102, 0.7246, 0.2441], ["O", "4e", 0.1015, 0.0548, 0.7206], ["O", "4e", 0.1933, 0.1282, 0.5354], ["O", "4e", 0.2317, 0.6315, -0.0025], ["O", "4e", 0.3219, 0.0135, 0.1854], ["O", "4e", 0.3737, 0.1156, -0.0052], ["O", "4e", 0.4338, 0.2326, 0.3095], ["O", "4e", 0.4811, 0.6501, 0.9374]], "relaxed_in": "r²SCAN", "starting_structure": "a calculated one from the Materials Project"}, "ground_state": {"method": "r²SCAN", "program": "dft", "energy_above_hull_meV_per_atom": 90, "magnetic_order": "none"}, "notes_on_the_results": {"notes": ["In 10²¹ V/m², Vzz comes out as −10.7 (asymmetry 0.03) at Pd. That isn't given as a value, since it's what is left of large parts that cancel, on which our codes have disagreed.", "By Löwdin's projections, N1's p orbital along the axis of Vzz holds 1.32 electrons, and the two across it 0.98 each on average; N2's p orbital along the axis of Vzz holds 1.32 electrons, and the two across it 0.99 each on average; N4's p orbital along the axis of Vzz holds 1.32 electrons, and the two across it 0.99 each on average. These counts move charge from anions to cations, so they compare only between sites with like neighbours, and to about 0.03 electron. In our tests such counts followed large changes of a gradient, but not always those of about 10%.", "The remaining notes are on the crystal's structure and ground state.", "The crystal's relaxation moved far from the starting structure."]}, "run_times": {"this_property": ["r²SCAN single point with electric field gradients (68 atoms, 48 k-points): 36 s on 16 vCPUs (AMD EPYC).", "r²SCAN single point (68 atoms, 48 k-points): 65 s on 16 vCPUs (AMD EPYC).", "Together these used 27 vCPU-minutes."]}}